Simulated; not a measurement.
{"formula": "ThCo5", "space_group": "P6/mmm", "property": "magnetic moments under pressure", "method": {"name": "r²SCAN, from cells of slightly less and more volume with the shape and atoms relaxed, at 0 K", "program": "dft", "known_error": "In our tests of r²SCAN on three strongly magnetic metals, the net moment's fall with pressure was within 12% of the measured one in two of them, but three times too small in YFe₂, and in 29 crystals whose d ln m/d ln V was 1 or more, another meta-GGA found no magnetic order in half, and typically differed by a factor of two in the rest."}, "notes": ["The values leave out spin–orbit coupling.", "The remaining notes are on the crystal's structure and ground state.", "A real form can lie above another if it is made at high pressure or temperature. DFT can also misrank two forms, as r²SCAN puts rutile above anatase, and hcp Co above bcc.", "r²SCAN puts the magnetic metals Cr, Fe and Co too low in energy beside many of their compounds, so one that has been made can seem unstable, most of all where that element is among its competing phases.", "r²SCAN can give a metal moments that are too large, or that the real one lacks, and can choose the wrong order."], "caution": "Some of these results are doubtful; see the notes after them.", "structure": {"cell": {"a": 4.953, "c": 3.992}, "sites": [["Th", "1a", 0, 0, 0], ["Co", "2c", "1/3", "2/3", 0], ["Co", "3g", 0.5, 0, 0.5]], "relaxed_in": "r²SCAN", "starting_structure": "a measured one from the Crystallography Open Database"}, "values": {"log_moment_slope_with_log_volume": 0.85, "hydrostatic_bulk_modulus_GPa": 150}, "ground_state": {"method": "r²SCAN", "program": "dft", "energy_above_hull_meV_per_atom": 39, "magnetic_order": "ferromagnetic"}, "notes_on_the_results": {"notes": ["With 2% less and more volume (steps of 0.02 in ln V), and the shape and atoms relaxed, in the same magnetic order, the pressure changes by +3.14 and −2.87 GPa, which is a bulk modulus of 150 GPa. Each 1% of volume changes a by 0.40% and c by 0.20%.", "The integral of the spin density's size, which is 1.64 μB per atom, changes by −1.66% when squeezed and by +1.74% when stretched, so d ln m/d ln V is 0.85. The net moment changes by −0.090 and +0.097 μB per formula unit.", "A small strain leads to a lower energy, so the structure may be unstable, and these results are for it with its symmetry kept.", "The remaining notes are on the crystal's structure and ground state.", "Another structure of this formula, one built by analogy with a form of LaCo₅, in space group Imma, lies 20 meV per atom below the crystal."]}, "run_times": {"this_property": ["r²SCAN relaxation in a fixed cell, 5 runs (6 atoms, 1,300 k-points, spin-polarised, 1 step): 10 to 17 s each on 16 vCPUs (AMD EPYC), summing to 63 s."]}}